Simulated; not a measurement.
{"title": "On InF₃(01-12), GeCl₄ hands one Cl to one In atom, and leaves with one of the surface's halogen atoms", "sort": "barrier of a ligand exchange", "process": "A model of a step in thermal atomic layer etching. Materials and reagents are varied systematically, so this pair needn't be a known or workable etch.", "equation": "F* + GeCl₄ → Cl* + GeFCl₃", "notation": "A star marks what is bound to the surface. Each gas is the one written molecule, though some would condense or form dimers, as those of Al and Ga do strongly.", "surface": "InF₃(01-12). The reacting atom is one of the top In atoms, chosen for its low coordination. It starts with 6 F as neighbours, of which no F is terminal. Only paths that hand the ligand to that atom were searched.", "series": [{"series": "On fluorides and fluorinated surfaces, GeCl₄ hands one Cl to a metal atom, and leaves with one of the surface's halogen atoms", "what_changes": "the surface", "here": "InF₃(01-12)"}, {"series": "On InF₃(01-12), a reagent hands one Cl to one In atom, and leaves with one of the surface's halogen atoms", "what_changes": "the reagent", "here": "GeCl₄"}, {"series": "On InF₃(01-12), MCl₄ hands one Cl to one In atom, and leaves with one of the surface's halogen atoms", "what_changes": "the central atom M", "here": "Ge"}], "method": {"slab": "The slab was cut from the crystal, at r²SCAN+rVV10's lattice, as a stoichiometric and nonpolar one whose ending the learned potential PET-MAD chose. Both its sides were relaxed in r²SCAN+rVV10 before its lowest atoms were held. As it relaxed, the face rebuilt itself, so that its top octahedra share edges in pairs, and none has a terminal F. For this record DFT relaxed all but the 24 held atoms of the slab's 96 (In₂₄F₇₂), in a periodic cell of 11.46 by 11.74 Å at 61° (1.17 nm²) that is 27.5 Å high.", "dft": "Plane-wave PAW DFT, with a cutoff of 570 eV (around which the plane waves fade out), the Γ point alone, Gaussian smearing of 0.02 eV and a dipole correction. Each gas is one molecule in a box, at the same cutoff. Structures were converged on r²SCAN+rVV10's own forces, to 0.03 eV/Å unless a doubt says otherwise, by our optimiser, in which a learned potential only chooses the next point. Each energy is then a single point with a search for lower electronic states, magnetic ones included. The values in HSE06-D3(BJ), rev-vdW-DF2, RPBE and ωB97M-V are such single points on r²SCAN+rVV10's structures, and not those methods' own minima or saddles. RPBE has no dispersion term, so can put a state that dispersion binds, as it does a large adsorbed molecule, far too high.", "search": "Paths were searched with the potential PET-MAD (PET-MAD-S 1.6, learned from r²SCAN without spin), with D3(BJ) added. From 64 choices of reacting atoms it relaxed 199 poses with the bonds half made, tried to climb from 35 of them to saddles, and drove the bonds from 20 other starts, and found 25 paths, repeats included. The choices were of these sorts: Ge goes to a bridging F of the same In atom; Ge goes to a bridging F that isn't bonded to that In atom. 3 of the lowest paths were then tried in DFT. The record gives one that runs downhill from the gas if there is one, and otherwise the lowest, preferring those without side reactions. Each saddle has a negative curvature in DFT, and was followed down on both sides. A lower path, or another reaction altogether, may exist. Any barrier between the gas and the path's start wasn't searched for in DFT. Where a path's products lie above its saddle, it was ranked mostly by their energy in the potential. The potential also searched for deeper bound states, from about 30 starts in which the ligand had already passed.", "zero_point_terms": "They are harmonic, from the vibrations of 13 atoms at and around the reacting bonds, with all the others held.", "warnings": "The optimiser's points go through the program's interface for dynamics, which can warn of a trajectory's energy whenever the search jumps to an unrelated structure. A real change of electronic state at a given structure shows against its single point, and is then listed as a doubt."}, "known_errors": ["This sort missed our check against the temperatures at which chlorosilanes begin to exchange Cl for F on fluoride powders, which tests only an order. Over 14 cases, the path's highest point over the free reagent in r²SCAN+rVV10 put 16 of 22 like pairs (73%) in the measured order, where the mark was 75% and chance gives 50%. No other reagent or sort of surface was tested. Si(CH₃)₄, which doesn't react, lay above SiCl₄ on 5 of the 5 fluorides that have both values, where the mark was 5 of 6. No single step's measured barrier was found.", "A search with twice the effort and another seed led DFT to a highest saddle or a product over 0.1 eV lower in 8 of 28 repeated cases (by up to 1.19 eV), and to another sort of outcome in 3. On bare oxides alone, it found a lower one in 4 of 7. A finer k-mesh changed 14 cases' energies by 0.003 eV on average (0.4% of their mean size), and by at most 0.01.", "Molecules and crystals passed our check of the changes between like cases, against measured or tabulated enthalpies, which include the vibrations that these energies lack. r²SCAN+rVV10's mean errors, with their shares of the enthalpies' mean size, were 0.17 eV (5%) for 19 sublimations of halides, 0.10 eV (9%) for 13 gaseous dimers and adducts, 0.31 eV (33%) for 9 gas reactions that each exchange two to four F for Cl (half of it from InF₃ alone) and 0.33 eV (35%) for 4 reactions that form gaseous acetylacetonates. In the first two groups its values mostly lie above the enthalpies. On r²SCAN+rVV10's structures the four shares were 4, 8, 50 and 52% in HSE06-D3(BJ); 11, 10, 39 and 46% in rev-vdW-DF2; 43, 42, 41 and 53% in RPBE; 4, 5, 35 and 24% in ωB97M-V.", "Energies are electronic ones, extrapolated to no smearing, with no zero-point, thermal or entropy terms and no spin–orbit coupling. They hold for this slab and coverage, and the slab's size wasn't varied for this case."], "reacting_bonds": {"site_and_mechanism": "Ge goes to a bridging F of the same In atom", "bonds_to_form": ["Cl99–In22", "Ge97–F91"], "bonds_to_break": ["Ge97–Cl99"], "bonds_free_to_break_or_stay": ["F91–In22"]}, "outcome": "Two saddles were found on the path. Off this path, a larger rise is the leaving molecule's desorption (with any later settling of the surface), after the exchange, from the most strongly bound state that a separate search found.", "values": [{"quantity": "barrier", "definition": "The energy of saddle 2 less that of the adsorbed complex. It's the path's largest rise from a minimum to a later saddle. The path itself starts 0.14 eV above the latter, and no barrier between those two was calculated. Each method takes its own largest such value, among the sound states that it calculated, so in RPBE it's from the adsorbed complex to saddle 1.", "eV": {"r²SCAN+rVV10": 0.33, "HSE06-D3(BJ)": 0.18, "rev-vdW-DF2": 0.21, "RPBE": -0.12, "ωB97M-V": 0.3}, "agreement": "The slab's 4 methods with dispersion span 0.15 eV, or 45% of r²SCAN+rVV10's value. RPBE, without dispersion, has the opposite sign to r²SCAN+rVV10.", "zero_point_term_to_add_eV": {"r²SCAN+rVV10": -0.02}}, {"quantity": "saddle's energy from the gas", "definition": "The energy of saddle 2 less that of the reactants apart. It's negative where the saddle lies below the gas's level. Each method takes its own largest such value, among the sound states that it calculated, so in RPBE it's from the reactants apart to saddle 1.", "eV": {"r²SCAN+rVV10": -0.26, "HSE06-D3(BJ)": -0.25, "rev-vdW-DF2": -0.12, "RPBE": 0.74, "ωB97M-V": -0.17}, "agreement": "The slab's 4 methods with dispersion agree on the sign, and span 0.14 eV, or 54% of r²SCAN+rVV10's value. RPBE, without dispersion, has the opposite sign to r²SCAN+rVV10.", "zero_point_term_to_add_eV": {"r²SCAN+rVV10": 0.01}}, {"quantity": "reverse barrier", "definition": "The energy of saddle 2 less that of the path's end. It's the largest such rise on the way back from the path's end. Each method takes its own largest such value, among the sound states that it calculated, so in RPBE it's from the path's end to saddle 1.", "eV": {"r²SCAN+rVV10": 0.34, "HSE06-D3(BJ)": 0.35, "rev-vdW-DF2": 0.3, "RPBE": 0.33, "ωB97M-V": 0.44}, "agreement": "The slab's 4 methods with dispersion span 0.14 eV, or 41% of r²SCAN+rVV10's value.", "zero_point_term_to_add_eV": {"r²SCAN+rVV10": 0.0}}, {"quantity": "largest rise", "definition": "Each method's own largest rise from one state to a later one, between the reactants and the products, among the path's states that it calculated. In r²SCAN+rVV10 it's from the path's end to the products apart.", "eV": {"r²SCAN+rVV10": 0.36, "HSE06-D3(BJ)": 0.33, "rev-vdW-DF2": 0.21, "RPBE": 0.87, "ωB97M-V": 0.37}, "agreement": "The slab's 4 methods with dispersion span 0.16 eV, or 44% of r²SCAN+rVV10's value.", "zero_point_term_to_add_eV": {"r²SCAN+rVV10": -0.01}}, {"quantity": "adsorption energy", "definition": "The energy of the adsorbed complex less that of the reactants apart. It's negative where the gas binds. That state is a chemically bound adduct, with Ge97–F91 formed. Only places near the reacting sites were searched.", "eV": {"r²SCAN+rVV10": -0.59, "HSE06-D3(BJ)": -0.43, "rev-vdW-DF2": -0.33, "RPBE": 0.87, "ωB97M-V": -0.47}, "agreement": "The slab's 4 methods with dispersion agree on the sign, and span 0.26 eV, or 44% of r²SCAN+rVV10's value. RPBE, without dispersion, has the opposite sign to r²SCAN+rVV10.", "zero_point_term_to_add_eV": {"r²SCAN+rVV10": 0.03}}, {"quantity": "reaction energy", "definition": "The energy of the products apart less that of the reactants apart. It's negative where the step releases energy. The surface after was relaxed from this path's end, and may not be in its lowest form.", "eV": {"r²SCAN+rVV10": -0.24, "HSE06-D3(BJ)": -0.27, "rev-vdW-DF2": -0.23, "RPBE": -0.12, "ωB97M-V": -0.23}, "agreement": "The slab's 4 methods with dispersion agree on the sign, and span 0.04 eV, or 17% of r²SCAN+rVV10's value. RPBE, without dispersion, has the same sign as r²SCAN+rVV10.", "zero_point_term_to_add_eV": {"r²SCAN+rVV10": 0.0}}, {"quantity": "reaction energy before anything leaves", "definition": "The energy of the path's end less that of the reactants apart.", "eV": {"r²SCAN+rVV10": -0.6, "HSE06-D3(BJ)": -0.6, "rev-vdW-DF2": -0.42, "RPBE": 0.41, "ωB97M-V": -0.61}, "agreement": "The slab's 4 methods with dispersion agree on the sign, and span 0.19 eV, or 32% of r²SCAN+rVV10's value. RPBE, without dispersion, has the opposite sign to r²SCAN+rVV10.", "zero_point_term_to_add_eV": {"r²SCAN+rVV10": 0.02}}, {"quantity": "desorption energy of what leaves", "definition": "The energy of the products apart less that of the path's end. It includes the surface's relaxation afterwards, and no barrier to it was searched for.", "eV": {"r²SCAN+rVV10": 0.36, "HSE06-D3(BJ)": 0.33, "rev-vdW-DF2": 0.19, "RPBE": -0.53, "ωB97M-V": 0.37}, "agreement": "The slab's 4 methods with dispersion agree on the sign, and span 0.18 eV, or 50% of r²SCAN+rVV10's value. RPBE, without dispersion, has the opposite sign to r²SCAN+rVV10.", "zero_point_term_to_add_eV": {"r²SCAN+rVV10": -0.01}}, {"quantity": "energy of the deepest bound state that a separate search found", "definition": "From the reactants apart. The potential proposed it, and DFT relaxed it. The way into it wasn't calculated. In it the exchange is done, and the molecule that is to leave is still adsorbed. It has the bonds In21–F91 2.15, In22–Cl99 2.55, In24–Cl99 2.54, F89–Ge97 1.98, F91–Ge97 1.83, Ge97–Cl98 2.13, Ge97–Cl100 2.16 and Ge97–Cl101 2.13 Å.", "eV": {"r²SCAN+rVV10": -1.0, "HSE06-D3(BJ)": -0.98, "rev-vdW-DF2": -0.76, "RPBE": 0.12, "ωB97M-V": -0.95}, "agreement": "The slab's 4 methods with dispersion agree on the sign, and span 0.24 eV, or 24% of r²SCAN+rVV10's value. RPBE, without dispersion, has the opposite sign to r²SCAN+rVV10."}, {"quantity": "rise from that state", "definition": "The energy of the leaving gas and the surface after the step, less that state's. It is the leaving molecule's desorption (with any later settling of the surface), after the exchange, from the most strongly bound state that a separate search found. It matters only if the molecule reaches that state. The other values count from the path's own states.", "eV": {"r²SCAN+rVV10": 0.76, "HSE06-D3(BJ)": 0.71, "rev-vdW-DF2": 0.53, "RPBE": -0.24, "ωB97M-V": 0.71}, "agreement": "The slab's 4 methods with dispersion span 0.23 eV, or 30% of r²SCAN+rVV10's value. RPBE, without dispersion, has the opposite sign to r²SCAN+rVV10."}], "rate_constants": {"about": "log₁₀ of rates in s⁻¹ over one saddle at one site, by harmonic transition-state theory. Each takes its method's energies, and r²SCAN+rVV10's quantum vibrations of the atoms that the zero-point terms cover, with those under 50 cm⁻¹ raised to that. The spread is that of the methods with dispersion. It isn't the whole error, since tunnelling, other paths, anharmonic motion and the other atoms' entropy are left out. None is given where a barrier is too low for the theory, or from a molecule that the method binds by under 3kT. They haven't been checked against measurements, and aren't rates of growth or etching.", "tables": [{"of": "From the gas over saddle 2. It's for a free site and an ideal gas at 1 Torr, and holds while adsorbed molecules mostly desorb again. None is given where they would mostly fill the site. In RPBE another of the path's rises is larger, so there the step can be slower than this.", "rates": [{"celsius": 150, "log10_per_second": {"r²SCAN+rVV10": 3.2, "HSE06-D3(BJ)": 3.1, "rev-vdW-DF2": 1.6, "RPBE": -8.0, "ωB97M-V": 2.2}, "spread_in_decades": 1.6}, {"celsius": 250, "log10_per_second": {"r²SCAN+rVV10": 2.8, "HSE06-D3(BJ)": 2.7, "rev-vdW-DF2": 1.5, "RPBE": -6.3, "ωB97M-V": 2.0}, "spread_in_decades": 1.3}, {"celsius": 350, "log10_per_second": {"r²SCAN+rVV10": 2.5, "HSE06-D3(BJ)": 2.5, "rev-vdW-DF2": 1.5, "RPBE": -5.1, "ωB97M-V": 1.9}, "spread_in_decades": 1.0}]}, {"of": "From the adsorbed complex over saddle 2. The molecule can desorb instead, so this doesn't rank gases by how readily they react.", "rates": [{"celsius": 150, "log10_per_second": {"r²SCAN+rVV10": 9.0, "HSE06-D3(BJ)": 10.8, "rev-vdW-DF2": 10.4, "RPBE": null, "ωB97M-V": 9.4}, "spread_in_decades": 1.8}, {"celsius": 250, "log10_per_second": {"r²SCAN+rVV10": 9.7, "HSE06-D3(BJ)": 11.2, "rev-vdW-DF2": 10.9, "RPBE": null, "ωB97M-V": 10.1}, "spread_in_decades": 1.5}, {"celsius": 350, "log10_per_second": {"r²SCAN+rVV10": 10.2, "HSE06-D3(BJ)": 11.5, "rev-vdW-DF2": 11.2, "RPBE": null, "ωB97M-V": 10.5}, "spread_in_decades": 1.3}]}, {"of": "Backwards from the path's end over saddle 2. The molecule can desorb instead, so this doesn't rank gases by how readily they react.", "rates": [{"celsius": 150, "log10_per_second": {"r²SCAN+rVV10": 7.7, "HSE06-D3(BJ)": 7.6, "rev-vdW-DF2": 8.2, "RPBE": null, "ωB97M-V": 6.6}, "spread_in_decades": 1.6}, {"celsius": 250, "log10_per_second": {"r²SCAN+rVV10": 8.4, "HSE06-D3(BJ)": 8.4, "rev-vdW-DF2": 8.8, "RPBE": null, "ωB97M-V": 7.5}, "spread_in_decades": 1.3}, {"celsius": 350, "log10_per_second": {"r²SCAN+rVV10": 9.0, "HSE06-D3(BJ)": 8.9, "rev-vdW-DF2": 9.3, "RPBE": null, "ωB97M-V": 8.2}, "spread_in_decades": 1.1}]}]}, "states": {"about": "All of these are r²SCAN+rVV10's, unless a key names another method. An atom's number is its place in the cell, and a bonded neighbour is any atom within about 1.3 times the sum of the covalent radii, which at a saddle can be a mere contact. Energies count from the surface before the step, with any arriving gas far away. An imaginary wavenumber is from DFT's curvature along a direction that the optimiser's model gave, so its size is a lower limit. A slab's gap and edges are those of the whole thin slab at its k-points, surface states and underside included, so they aren't the material's own. Where a molecule has no bound empty level, its LUMO is a state of its box. The dipole is the whole cell's, and is positive where its positive end is on top.", "in_order": [{"state": "the surface before the step", "is": "a minimum", "lengths_Å": {"F91–In22": 2.13}, "bonded_neighbours_Å": {"In22": "F41 2.08, F42 2.08, F74 2.09, F86 2.09, F88 2.10, F91 2.13", "F91": "In24 2.12, In22 2.13"}, "bader_charges_e": {"In22": 2.23, "F91": -0.73}, "gap_eV": {"r²SCAN+rVV10": 4.74, "HSE06-D3(BJ)": 6.19}, "band_edges_from_the_vacuum_eV": {"r²SCAN+rVV10": {"highest_filled": -9.61, "lowest_empty": -4.86}, "HSE06-D3(BJ)": {"highest_filled": -10.72, "lowest_empty": -4.54}}, "dipole_e_Å": -0.01}, {"state": "the arriving gas", "is": "a molecule of GeCl₄", "lengths_Å": {"Ge97–Cl99": 2.11}, "bonded_neighbours_Å": {"Ge97": "Cl101 2.11, Cl99 2.11, Cl100 2.11, Cl98 2.11", "Cl99": "Ge97 2.11"}, "bader_charges_e": {"Ge97": 1.98, "Cl99": -0.49}, "homo_lumo_gap_eV": {"r²SCAN+rVV10": 5.29, "HSE06-D3(BJ)": 6.33}}, {"state": "the adsorbed complex", "is": "a minimum off the path, the lowest that was found with the gas whole, which may lie at another site", "energy_eV": -0.59, "lengths_Å": {"Ge97–Cl99": 2.43, "Ge97–F91": 1.83, "Cl99–In24": 2.51}, "bonded_neighbours_Å": {"In24": "F70 2.04, F61 2.06, F86 2.07, F84 2.09, F77 2.12, Cl99 2.51", "F91": "Ge97 1.83, In22 2.16", "Ge97": "F91 1.83, Cl98 2.12, Cl100 2.19, Cl101 2.21, Cl99 2.43", "Cl99": "Ge97 2.43, In24 2.51"}, "bader_charges_e": {"In24": 2.17, "F91": -0.74, "Ge97": 2.11, "Cl99": -0.53, "sum over the atoms from the gas": 0.13}, "gap_eV": {"r²SCAN+rVV10": 3.48, "HSE06-D3(BJ)": 4.48}, "dipole_e_Å": -0.06, "other_bonds_since_the_reactants": "In19–Cl100, In23–Cl101 and In24–Cl99 formed, and In24–F91 parted"}, {"state": "the path's start", "is": "a minimum", "energy_eV": -0.45, "lengths_Å": {"Cl99–In22": 3.19, "Ge97–F91": 2.91, "Ge97–Cl99": 2.14, "F91–In22": 2.16}}, {"state": "saddle 1", "is": "a saddle", "energy_eV": -0.31, "lengths_Å": {"Cl99–In22": 2.69, "Ge97–F91": 2.18, "Ge97–Cl99": 2.22, "F91–In22": 2.56}, "angles_deg": {"Ge97–Cl99–In22": 106, "F91–In22–Cl99": 62, "Cl99–Ge97–F91": 77, "In22–F91–Ge97": 112}, "imaginary_wavenumber_per_cm": 60, "bonded_neighbours_Å": {"In22": "F86 2.06, F74 2.08, F41 2.08, F88 2.09, F42 2.10, F91 2.56, Cl99 2.69", "F91": "In24 2.09, In22 2.56, Ge97 2.18", "Ge97": "Cl100 2.12, Cl101 2.13, Cl98 2.15, Cl99 2.22, F91 2.18", "Cl99": "Ge97 2.22, In22 2.69"}, "bader_charges_e": {"In22": 2.2, "F91": -0.77, "Ge97": 2.03, "Cl99": -0.48}, "gap_eV": {"r²SCAN+rVV10": 3.33, "HSE06-D3(BJ)": 4.31}, "dipole_e_Å": -0.13}, {"state": "intermediate 1", "is": "a minimum", "energy_eV": -0.37, "lengths_Å": {"Cl99–In22": 2.57, "Ge97–F91": 1.98, "Ge97–Cl99": 2.29, "F91–In22": 3.24}}, {"state": "saddle 2", "is": "a saddle", "energy_eV": -0.26, "lengths_Å": {"Cl99–In22": 2.5, "Ge97–F91": 1.88, "Ge97–Cl99": 2.45, "F91–In22": 3.42}, "angles_deg": {"Ge97–Cl99–In22": 118, "F91–In22–Cl99": 53, "Cl99–Ge97–F91": 78, "In22–F91–Ge97": 102}, "imaginary_wavenumber_per_cm": 32, "bonded_neighbours_Å": {"In22": "F86 2.06, F41 2.07, F42 2.08, F88 2.10, F74 2.11, Cl99 2.50", "F91": "Ge97 1.88, In24 2.11", "Ge97": "F91 1.88, Cl101 2.12, Cl98 2.15, Cl100 2.15, Cl99 2.45", "Cl99": "Ge97 2.45, In22 2.50"}, "bader_charges_e": {"In22": 2.17, "F91": -0.76, "Ge97": 2.08, "Cl99": -0.54}, "gap_eV": {"r²SCAN+rVV10": 2.97, "HSE06-D3(BJ)": 3.97}, "dipole_e_Å": -0.25}, {"state": "the path's end", "is": "a minimum", "energy_eV": -0.6, "lengths_Å": {"Cl99–In22": 2.37, "Ge97–F91": 1.76, "Ge97–Cl99": 3.5, "F91–In22": 3.74}, "bonded_neighbours_Å": {"In22": "F41 2.08, F42 2.10, F86 2.10, F88 2.13, F74 2.15, Cl99 2.37", "F91": "Ge97 1.76, In24 2.24", "Ge97": "F91 1.76, Cl98 2.09, Cl101 2.09, Cl100 2.10", "Cl99": "In22 2.37"}, "bader_charges_e": {"In22": 2.12, "F91": -0.74, "Ge97": 2.15, "Cl99": -0.62}, "gap_eV": {"r²SCAN+rVV10": 2.84, "HSE06-D3(BJ)": 3.81}, "dipole_e_Å": 0.22}, {"state": "the surface after the step", "is": "a minimum", "lengths_Å": {"Cl99–In22": 2.55}, "bonded_neighbours_Å": {"In22": "F41 2.07, F42 2.08, F86 2.08, F74 2.10, F88 2.10, Cl99 2.55", "Cl99": "In24 2.53, In22 2.55"}, "bader_charges_e": {"In22": 2.16, "Cl99": -0.57}, "gap_eV": {"r²SCAN+rVV10": 3.77, "HSE06-D3(BJ)": 4.81}, "band_edges_from_the_vacuum_eV": {"r²SCAN+rVV10": {"highest_filled": -8.6, "lowest_empty": -4.84}, "HSE06-D3(BJ)": {"highest_filled": -9.32, "lowest_empty": -4.51}}, "dipole_e_Å": -0.01, "other_bonds_since_the_reactants": "In24–Cl99 formed"}, {"state": "the leaving gas", "is": "a molecule of GeCl₃F", "lengths_Å": {"Ge97–F91": 1.71}, "bonded_neighbours_Å": {"F91": "Ge97 1.71", "Ge97": "F91 1.71, Cl100 2.10, Cl101 2.10, Cl98 2.10"}, "bader_charges_e": {"F91": -0.69, "Ge97": 2.17}, "homo_lumo_gap_eV": {"r²SCAN+rVV10": 5.62, "HSE06-D3(BJ)": 6.67}}]}, "structures": {"about": "Positions in Å of the reacting groups and the atoms that hold them, with the vacuum along +z. The minima and saddles are r²SCAN+rVV10's. The slab is periodic in its plane, so two bonded atoms may be printed a cell apart.", "the path's start": "In22 2.00 -0.10 14.98; In24 4.38 -2.53 14.85; F41 0.41 1.10 15.59; F42 1.39 0.60 13.10; F74 3.30 1.39 15.64; F86 3.36 -1.09 13.72; F88 0.46 -1.51 14.93; F91 3.36 -1.26 16.18; Ge97 3.09 -0.96 19.07; Cl98 2.73 -0.73 21.14; Cl99 1.30 -0.33 18.08; Cl100 4.73 0.26 18.54; Cl101 3.51 -3.00 18.71", "saddle 1": "In22 1.93 -0.10 15.02; In24 4.46 -2.58 14.87; F41 0.29 1.07 15.55; F42 1.44 0.61 13.11; F74 3.27 1.37 15.61; F86 3.30 -1.15 13.89; F88 0.43 -1.53 14.76; F91 3.82 -1.22 16.33; Ge97 3.42 -1.25 18.48; Cl98 2.71 -1.30 20.51; Cl99 1.46 -0.70 17.60; Cl100 4.84 0.33 18.51; Cl101 4.18 -3.23 18.27", "saddle 2": "In22 1.84 -0.06 15.03; In24 4.53 -2.67 14.84; F41 0.18 1.03 15.58; F42 1.48 0.63 13.10; F74 3.30 1.35 15.61; F86 3.39 -1.10 14.15; F88 0.39 -1.53 14.62; F91 4.49 -1.53 16.62; Ge97 4.09 -1.22 18.43; Cl98 3.27 -0.03 20.02; Cl99 1.90 -0.95 17.36; Cl100 6.12 -0.51 18.58; Cl101 3.94 -3.26 18.98", "the path's end": "In22 1.79 -0.12 15.09; In24 4.55 -2.69 14.85; F41 0.08 1.00 15.52; F42 1.54 0.61 13.14; F74 3.24 1.39 15.56; F86 3.48 -1.07 14.28; F88 0.39 -1.56 14.40; F91 4.70 -1.68 16.84; Ge97 5.05 -0.96 18.41; Cl98 4.38 1.01 18.51; Cl99 1.75 -1.07 17.26; Cl100 7.15 -1.06 18.43; Cl101 4.18 -2.25 19.81", "the deeper bound state": "In21 -1.04 2.52 14.88; In22 2.01 0.03 14.98; In24 4.40 -2.60 14.96; F41 0.34 1.15 15.62; F42 1.43 0.65 13.08; F74 3.18 1.65 15.54; F86 3.42 -1.06 13.90; F88 0.52 -1.43 14.86; F89 1.64 4.05 16.67; F91 -0.72 3.48 16.78; Ge97 0.42 3.70 18.19; Cl98 1.76 2.11 18.65; Cl99 3.35 -1.18 16.79; Cl100 -1.20 3.21 19.54; Cl101 0.80 5.71 18.77"}, "run_times": ["search for a molecule's low forms with the learned potential OrbMol-v2, 2 runs (5 atoms): 9 to 12 s each on 8 vCPUs (AMD EPYC).", "search for the step's paths with the learned potential PET-MAD and D3(BJ) (101 atoms): 3,731 s on 16 vCPUs (AMD EPYC).", "r²SCAN+rVV10 relaxation, with the learned potential PET-MAD choosing the steps, 12 runs (96 to 101 atoms): 25 to 97 s each on 16 vCPUs (AMD EPYC, Intel Xeon).", "r²SCAN+rVV10 single point, with a search for lower electronic states, 17 runs (96 to 101 atoms): 36 to 179 s each on 16 vCPUs (AMD EPYC, Intel Xeon).", "r²SCAN+rVV10 relaxation of a molecule in the DFT code, with the learned potential PET-MAD choosing the steps, 3 runs (5 atoms): 16 to 160 s each on 8 vCPUs (AMD EPYC, Intel Xeon).", "r²SCAN+rVV10 single point of a molecule in the DFT code, with a search for lower electronic states, 5 runs (5 atoms): 28 to 100 s each on 8 vCPUs (AMD EPYC, Intel Xeon).", "r²SCAN+rVV10 search for saddles and their ends in the DFT code, with the learned potential PET-MAD choosing the steps (101 atoms): 568 s on 16 vCPUs (AMD EPYC).", "rev-vdW-DF2 single point of a molecule in the DFT code, with a search for lower electronic states, 4 runs (5 atoms): 21 to 37 s each on 8 vCPUs (AMD EPYC, AMD EPYC 9755).", "RPBE single point of a molecule in the DFT code, with a search for lower electronic states, 4 runs (5 atoms): 11 to 23 s each on 8 vCPUs (AMD EPYC, AMD EPYC 9755, Intel Xeon).", "HSE06-D3(BJ) single point of a molecule in the DFT code, with a search for lower electronic states, 2 runs (5 atoms): 38 to 91 s each on 8 vCPUs (AMD EPYC, Intel Xeon).", "ωB97M-V single point of a molecule in the DFT code, with a search for lower electronic states, 2 runs (5 atoms): 128 to 139 s each on 8 vCPUs (AMD EPYC, AMD EPYC 9755).", "rev-vdW-DF2 single point, with a search for lower electronic states, 4 runs (96 to 101 atoms): 25 to 36 s each on 16 vCPUs (AMD EPYC).", "RPBE single point, with a search for lower electronic states, 4 runs (96 to 101 atoms): 19 to 58 s each on 16 vCPUs (AMD EPYC, Intel Xeon).", "HSE06-D3(BJ) single point, with a search for lower electronic states, 3 runs (96 atoms): 14 to 15 s each on one H200.", "ωB97M-V single point, with a search for lower electronic states, 2 runs (96 atoms): 20 to 21 s each on one H200.", "rev-vdW-DF2 single points on 5 structures in the DFT code, with a search for lower electronic states (101 atoms): 912 s on 16 vCPUs (Intel Xeon).", "RPBE single points on 5 structures in the DFT code, with a search for lower electronic states (101 atoms): 253 s on 16 vCPUs (Intel Xeon).", "HSE06-D3(BJ) single points on 5 structures in the DFT code, with a search for lower electronic states (101 atoms): 68 s on one H100.", "ωB97M-V single points on 5 structures in the DFT code, with a search for lower electronic states (101 atoms): 134 s on one H100.", "r²SCAN+rVV10 force constants by finite differences in the DFT code, 6 runs (96 to 101 atoms): 266 to 1,864 s each on 16 vCPUs (AMD EPYC, Intel Xeon).", "r²SCAN+rVV10 force constants by finite differences in the DFT code, 2 runs (5 atoms): 102 to 377 s each on 8 vCPUs (AMD EPYC, Intel Xeon).", "search for bound states with the learned potential PET-MAD and D3(BJ) (101 atoms): 186 s on 16 vCPUs (AMD EPYC).", "HSE06-D3(BJ) single point, with a search for lower electronic states (101 atoms): 17 s on one H100.", "ωB97M-V single point, with a search for lower electronic states, 2 runs (96 to 101 atoms): 24 to 26 s each on one H100.", "search for low forms with the learned potential PET-MAD and D3(BJ) (96 atoms): 831 s on 16 vCPUs (AMD EPYC).", "r²SCAN+rVV10 relaxation of a molecule in the DFT code, with the learned potential OrbMol-v2 choosing the steps, 2 runs (5 atoms): 15 to 29 s each on 16 vCPUs (AMD EPYC).", "HSE06-D3(BJ) single point of a molecule in the DFT code, with a search for lower electronic states, 2 runs (5 atoms): 8 to 9 s each on one H200.", "ωB97M-V single point of a molecule in the DFT code, with a search for lower electronic states, 2 runs (5 atoms): 12 to 21 s each on one H200."]}